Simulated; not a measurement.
{"formula": "RbLuCdSe3", "space_group": "Cmcm", "property": "effective masses", "method": {"name": "r²SCAN+rVV10 without spin–orbit coupling or phonons, as the bare bands' conductivity masses, averaged over each edge's carriers at 300 K", "program": "The DFT code and BoltzTraP2 26.3.1", "known_error": "In our tests against HSE06 with spin–orbit coupling, r²SCAN's mean masses were 8% off for the electrons of 12 semiconductors and 13% off for the holes of nine, which were mostly too light."}, "notes": ["A carrier's mass is the harmonic mean over directions.", "The distance to the next band is the least at one k-point, among the states within 0.1 eV of the edge.", "The remaining notes are on the crystal's structure and ground state.", "The gap in r²SCAN+rVV10 is typically 20 to 30% too narrow, by our tests."], "structure": {"cell": {"a": 4.167, "b": 15.123, "c": 10.91}, "sites": [["Rb", "4c", 0, 0.2552, 0.25], ["Lu", "4a", 0, 0, 0], ["Cd", "4c", 0, 0.5433, 0.25], ["Se", "4c", 0, 0.9352, 0.25], ["Se", "8f", 0, 0.3752, 0.5423]], "relaxed_in": "r²SCAN+rVV10", "starting_structure": "a calculated one from the Open Quantum Materials Database"}, "values": {"electron_mass_mₑ": 0.28, "electron_masses_by_direction_mₑ": {"along a": 0.26, "along c": 0.26, "along b": 0.34}, "electron_density_of_states_mass_mₑ": 0.28, "effective_density_of_conduction_states_at_300_K_per_cm3": 3.6e+18, "conduction_bottom_at": "Γ", "distance_to_the_next_conduction_band_eV": 0.25, "hole_mass_mₑ": 0.7, "hole_masses_by_direction_mₑ": {"along a": 0.31, "along c": 1.4, "along b": 3.2}, "hole_density_of_states_mass_mₑ": 1.0, "effective_density_of_valence_states_at_300_K_per_cm3": 2.7e+19, "valence_top_at": "Γ", "distance_to_the_next_valence_band_eV": 0.03}, "ground_state": {"method": "r²SCAN+rVV10", "program": "dft", "energy_above_hull_meV_per_atom": 30, "magnetic_order": "none"}, "run_times": {"this_property": ["r²SCAN+rVV10 single point with band energies, 6 runs (12 atoms, 48 k-points): from 14 s (bands at 42 k-points) to 46 s (bands at 320 k-points) on 16 vCPUs, summing to 2.6 min.", "BoltzTraP2, band interpolation and Boltzmann transport (12 atoms, 6 bands, 496 irreducible k-points): 10 s on 4 vCPUs (AMD EPYC).", "Together these used 43 vCPU-minutes."]}}